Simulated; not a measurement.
{"formula": "As4S3", "space_group": "Pnma", "property": "relaxed structure and ground state", "method": {"name": "LDA", "program": "dft", "in_general": "The crystal is relaxed with density functional theory in a plane-wave PAW code, using LDA, the local density approximation, with spin. DFT starts from a learned potential's guess (PET-MAD or PET-OMat) where that lies near the starting structure, and from the starting structure too where the guess goes far. A few collinear magnetic orders are tried wherever a moment survives, and the relaxation keeps the starting symmetry unless such an order lowers it. All this is at 0 K, for perfectly ordered crystals, without zero-point energy, spin–orbit coupling, a Hubbard U or long-range dispersion forces.", "caveats": ["Its PAW files were made for PBE, and in tests two programs' LDA formation energies typically differed by 0.01 eV per atom, and by 0.02 in oxides.", "Another known form has the same space group, so a measurement may be of that."]}, "values": {"volume_Å3_per_atom": 23.34, "density_g_per_cm3": 4.02, "formation_energy_eV_per_atom": -0.064, "band_gap_eV": 1.5, "least_direct_gap_eV": 1.52, "magnetic_order": "none"}, "structure": {"cell": {"a": 8.682, "b": 7.683, "c": 9.8}, "sites": [["As", "4c", 0.0376, 0.25, 0.0757], ["As", "4c", 0.155, 0.25, 0.5646], ["As", "8d", 0.1393, 0.5867, 0.7717], ["S", "4c", 0.408, 0.25, 0.6189], ["S", "8d", 0.1637, 0.0318, 0.4107]], "relaxed_in": "LDA", "starting_structure": "a measured one from the Crystallography Open Database", "before_relaxation": {"space_group": "Pnma", "cell": {"a": 9.12, "b": 7.99, "c": 10.1}, "sites": [["As", "4c", 0.0188, 0.25, 0.0697], ["As", "4c", 0.1575, 0.25, 0.5587], ["As", "8d", 0.1466, 0.5966, 0.7838], ["S", "4c", 0.3921, 0.25, 0.617], ["S", "8d", 0.1674, 0.0402, 0.4149]]}}, "measured": ["Measured at an unlisted temperature: a = 9.120 Å, b = 7.990 Å and c = 10.100 Å (Journal of the Chemical Society A: Inorganic, Physical, Theoretical, page 1800, 1970; COD 9012835). The relaxed volume is 11.2% smaller. In the measured cell, the relaxed fractional coordinates put every atom within 0.19 Å of its measured place. One As atom's 2 nearest As in the measured crystal lie at a mean of 2.45 Å, and in the relaxed one the same atoms lie at a mean of 2.50 Å. Either the calculation or the measurement may be at fault, since published coordinates are often much less sure than the cell."], "notes_on_the_results": {"notes": ["Relaxed As₄S₃: space group Pnma, 28 atoms in the primitive cell, 23.34 Å³ per atom, 4.02 g/cm³", "Neighbours: As1 has 1 S at 2.21 Å and 2 As at 2.48 Å. As2 has 3 S at 2.26 Å [AsS₃ trigonal pyramid]. As3 has 1 S at 2.23 Å and 2 As at 2.48 and 2.51 Å. S1 has 2 As at 2.21 and 2.26 Å (107° apart). S2 has 2 As at 2.23 and 2.26 Å (107° apart).", "The strongest bonds, judged by their lengths, form separate As₄S₃ groups, and the shortest contact between those is As–S at 3.21 Å.", "Formation energy: −0.064 eV per atom, from grey As (space group R-3m) and orthorhombic S₈ (space group Fddd).", "Magnetism: no moments survive from a start with parallel spins.", "Band gap (LDA): 1.50 eV, indirect, from a point near k = (0, 0.17, 0) to Γ. At their nearest, the two edges' k-points lie 0.14 Å⁻¹ apart. The least direct gap is 1.52 eV, at a point near k = (0, 0.09, 0). Here k is in the reciprocal axes of the conventional cell."]}, "run_times": {"this_calculation": ["LDA single point (28 atoms, 3×3×3 k-mesh, spin-polarised): 41 s on 4 vCPUs (Intel Xeon).", "LDA relaxation, 3 runs (28 atoms): from 6 s (3×3×3 k-mesh, 2 steps) to 41 s (3×3×3 k-mesh, 11 steps) on 16 vCPUs, summing to 56 s.", "LDA single point with band energies (28 atoms, 3×3×3 k-mesh, bands at 42 k-points): 31 s on 16 vCPUs (Intel Xeon).", "LDA single point with band energies, 2 runs (28 atoms, 3×3×3 k-mesh): 15 s (bands at 5 k-points) and 16 s (bands at 7 k-points) on 4 vCPUs (Intel Xeon).", "Together these used 28 vCPU-minutes."]}}